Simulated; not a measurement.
{"formula": "TiVMn2", "space_group": "P4/mmm", "property": "Bader charges", "method": {"name": "r²SCAN, with Bader's analysis of the density", "program": "our DFT code", "known_error": "In our tests on over 100 crystals, our DFT code's and VASP's mean charges of an element differed by 0.01 e in the median, and by about 0.3 e at most, in perchlorates, where our DFT code's match a calculation with all the electrons."}, "notes": ["A Bader charge is not an oxidation state: in a salt it's usually smaller, and in an alloy it also counts how the atoms share the space.", "Our own script averages the atoms' charges, and gives any maximum of the density on a bond between two like atoms of a non-metal or metalloid to those atoms.", "Electrons between the atoms, as in an electride, count as an atom's unless the density has a maximum there.", "The remaining notes are on the crystal's structure and ground state.", "r²SCAN can give a metal moments that are too large, or that the real one lacks, and can choose the wrong order."], "structure": {"cell": {"a": 2.973, "c": 6.077}, "sites": [["Ti", "1a", 0, 0, 0], ["V", "1b", 0, 0, 0.5], ["Mn", "2h", 0.5, 0.5, 0.2622]], "relaxed_in": "r²SCAN", "starting_structure": "a calculated one from the Open Quantum Materials Database"}, "values": {"mean_charges_e": {"Ti": 1.09, "V": 0.62, "Mn": -0.85}, "mean_basin_volumes_Å3": {"Ti": 10.6, "V": 11.3, "Mn": 15.9}}, "ground_state": {"method": "r²SCAN", "program": "our DFT code", "energy_above_hull_meV_per_atom": 6, "magnetic_order": "ferrimagnetic"}, "run_times": {"this_property": ["Our DFT code, r²SCAN single point with Bader charges (4 atoms, 3,872 k-points, spin-polarised): 77 s on 4 vCPUs (AMD EPYC)."]}}